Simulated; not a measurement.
{"formula": "BaWO4", "space_group": "I4_1/amd", "property": "infrared spectrum", "method": {"name": "r²SCAN, from the harmonic vibrations at Γ and the Born charges", "program": "dft", "known_error": "In our tests of r²SCAN on 200 measured infrared and Raman lines of 41 crystals, half of the frequencies were within 1.6% and nine in ten within 7%, soft ones worst, but no intensity was compared with a measurement."}, "notes": ["By symmetry, the optical modes are 2A1g + 4B1g + B2g + 5Eg, seen in Raman spectra alone; 3A2u + 4Eu, seen in infrared spectra alone; and A1u + A2g + B1u + 2B2u, seen in neither.", "Only a few kinds of bond are examined in naming a mode's motion, so it may also stretch others.", "The lines are at their harmonic, transverse frequencies. Stability away from Γ wasn't calculated. Intensities are areas, averaged over directions and for a mole of the formula as it's written. A relative one has the largest as 100, and is null where symmetry forbids the line. Brackets give the direction of the field that is absorbed. Only the main shares of the kinetic energy are given.", "The values leave out spin–orbit coupling.", "The remaining notes are on the crystal's structure and ground state.", "In a wide-gap oxide of Ti, V, Nb, Ta, Mo or W, the gap in r²SCAN is typically 0 to 15% below the measured edge of absorption, by our tests."], "values": {"infrared_active_lines": 7, "strongest_line_cm-1": 828, "its_intensity_km_per_mol": 1665, "total_intensity_km_per_mol": 3148, "highest_polar_longitudinal_frequency_cm-1": 913, "lines": [{"frequency_cm-1": 56, "symmetry": "Eg", "relative_intensity": null, "raman_active": true, "kinetic_energy": "W 62%, O 21%, Ba 17%", "motion": "shifts WO₄ groups"}, {"frequency_cm-1": 57, "symmetry": "B1u", "relative_intensity": null, "raman_active": false, "kinetic_energy": "O 100%", "motion": "turns WO₄ groups"}, {"frequency_cm-1": 72, "symmetry": "B1g", "relative_intensity": null, "raman_active": true, "kinetic_energy": "W 52%, Ba 32%, O 16%", "motion": "shifts WO₄ groups"}, {"frequency_cm-1": 99, "symmetry": "Eg", "relative_intensity": null, "raman_active": true, "kinetic_energy": "Ba 55%, O 42%"}, {"frequency_cm-1": 104, "symmetry": "Eu (⊥ c)", "relative_intensity": 6, "raman_active": false, "kinetic_energy": "Ba 58%, W 28%"}, {"frequency_cm-1": 113, "symmetry": "A2g", "relative_intensity": null, "raman_active": false, "kinetic_energy": "O 100%", "motion": "turns WO₄ groups"}, {"frequency_cm-1": 127, "symmetry": "B1g", "relative_intensity": null, "raman_active": true, "kinetic_energy": "Ba 68%, W 22%"}, {"frequency_cm-1": 140, "symmetry": "A2u (∥ c)", "relative_intensity": 10, "raman_active": false, "kinetic_energy": "Ba 64%, W 21%, O 15%"}, {"frequency_cm-1": 144, "symmetry": "Eg", "relative_intensity": null, "raman_active": true, "kinetic_energy": "O 58%, Ba 27%", "motion": "turns WO₄ groups"}, {"frequency_cm-1": 170, "symmetry": "Eu (⊥ c)", "relative_intensity": 3, "raman_active": false, "kinetic_energy": "O 92%", "motion": "turns WO₄ groups"}, {"frequency_cm-1": 275, "symmetry": "Eu (⊥ c)", "relative_intensity": 6, "raman_active": false, "kinetic_energy": "O 88%", "motion": "bends WO₄ groups"}, {"frequency_cm-1": 288, "symmetry": "B2g", "relative_intensity": null, "raman_active": true, "kinetic_energy": "O 100%", "motion": "bends WO₄ groups"}, {"frequency_cm-1": 319, "symmetry": "Eg", "relative_intensity": null, "raman_active": true, "kinetic_energy": "O 91%", "motion": "bends WO₄ groups"}, {"frequency_cm-1": 324, "symmetry": "A2u (∥ c)", "relative_intensity": 5, "raman_active": false, "kinetic_energy": "O 81%, W 18%", "motion": "bends WO₄ groups"}, {"frequency_cm-1": 326, "symmetry": "A1u", "relative_intensity": null, "raman_active": false, "kinetic_energy": "O 100%", "motion": "bends WO₄ groups"}, {"frequency_cm-1": 334, "symmetry": "A1g", "relative_intensity": null, "raman_active": true, "kinetic_energy": "O 100%", "motion": "bends WO₄ groups"}, {"frequency_cm-1": 360, "symmetry": "B1g", "relative_intensity": null, "raman_active": true, "kinetic_energy": "O 86%", "motion": "bends WO₄ groups"}, {"frequency_cm-1": 372, "symmetry": "B2u", "relative_intensity": null, "raman_active": false, "kinetic_energy": "O 100%", "motion": "bends WO₄ groups"}, {"frequency_cm-1": 823, "symmetry": "B1g", "relative_intensity": null, "raman_active": true, "kinetic_energy": "O 88%", "motion": "stretches W–O antisymmetrically"}, {"frequency_cm-1": 828, "symmetry": "Eu (⊥ c)", "relative_intensity": 100, "raman_active": false, "kinetic_energy": "O 89%", "motion": "stretches W–O antisymmetrically"}, {"frequency_cm-1": 831, "symmetry": "A2u (∥ c)", "relative_intensity": 58, "raman_active": false, "kinetic_energy": "O 87%", "motion": "stretches W–O antisymmetrically"}, {"frequency_cm-1": 836, "symmetry": "Eg", "relative_intensity": null, "raman_active": true, "kinetic_energy": "O 88%", "motion": "stretches W–O antisymmetrically"}, {"frequency_cm-1": 954, "symmetry": "B2u", "relative_intensity": null, "raman_active": false, "kinetic_energy": "O 100%", "motion": "stretches W–O symmetrically"}, {"frequency_cm-1": 957, "symmetry": "A1g", "relative_intensity": null, "raman_active": true, "kinetic_energy": "O 100%", "motion": "stretches W–O symmetrically"}]}, "structure": {"origin_choice": 2, "cell": {"a": 8.028, "c": 7.179}, "sites": [["Ba", "4a", 0, 0.75, 0.125], ["W", "4b", 0, 0.25, 0.375], ["O", "16h", 0, 0.0748, 0.2231]], "relaxed_in": "r²SCAN", "starting_structure": "a calculated one from the Materials Project"}, "ground_state": {"method": "r²SCAN", "program": "dft", "energy_above_hull_meV_per_atom": 42, "magnetic_order": "none"}, "notes_on_the_results": {"notes": ["The Born charges, as means over directions and each element's atoms, are 2.93 for Ba, 3.54 for W and −1.62 for O. A line's dipole needn't follow from the mean Born charges, since their principal values run from −3.12 to −0.65 for O.", "The remaining notes are on the crystal's structure and ground state.", "The crystal lies 42 meV per atom above another structure of this formula, one from the Materials Project in space group I4_1/a."]}, "run_times": {"this_property": ["r²SCAN DFPT Γ-point phonons, permittivity and Born charges with their ground state (12 atoms, 45 k-points, further k-points of its own for the field's response): 22 s on 16 vCPUs (AMD EPYC)."]}}